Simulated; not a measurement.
{"reaction": "[Cu(C₂H₇NO)(H₂O)₄]²⁺ + e⁻ ⇌ [Cu(C₂H₇NO)(H₂O)]⁺ + 3 H₂O", "what": "Reduction of Cu(II) with 1 × ethanolamine, at a net charge of +2, to Cu(I), with no proton", "ligand": {"name": "ethanolamine", "as_a_neutral_molecule": "C₂H₇NO", "SMILES_without_its_movable_protons,_and_with_its_donors_numbered": "[NH2:1]CC[O-:2]"}, "about": "An equilibrium in water at 25 °C and infinite dilution, of the sort that decides what wet etches, cleans and polishes dissolve and keep in solution. A complex here has one central atom, and is given in its lowest form found, with whatever number of bound waters that has. Ions and ligands are crossed to fill series, so many of these species would really precipitate, polymerise or react further, or form too slowly to be seen, and none of that is considered.", "series": ["Reduction of M(II) with 1 × ethanolamine, at a net charge of +2, to M(I), with no proton", "Reduction of Cu(II) with 1 × L, at a net charge of +2, to Cu(I), with no proton", "Reduction of Cu(II) with n × ethanolamine, at a net charge of +2, to Cu(I), with no proton", "Reduction of Cu(II) with 1 × ethanolamine, at a net charge of q, to Cu(I), with no proton"], "method": {"solvent": "There are two models of the water, both inside a continuum. The fuller one gives each solute 12 explicit outer waters, beyond any that are bound to its centre. The other has no outer waters. The continuum has no hydrogen bonds, and hydrates small or highly charged ions too weakly, so without outer waters a reaction that neutralises charge is often too favourable by many powers of ten.", "structures": "The learned potential OrbMol-v2, with a cheap continuum and corrections from DFT, searched the number of bound waters, the donors, the protons' places, the shape and the conformation. The lowest forms were then relaxed in B3LYP-D4 by PySCF, in C-PCM water with SMD's radii, with def2-SVP on H to F, def2-TZVP on heavier atoms (less the main groups' f functions), and diffuse functions on N, chalcogens and halogens. They were ranked by their free energy in ωB97M-V, the main method, less 8 kJ/mol for each bound water, which is our estimate of its gain from outer waters. The lowest was given outer waters, as were any close second and any likely form with one or two more bound waters, which may last only among outer ones. The lowest of those was then taken, by that method and the potential's vibrations, or by DFT's own where those were in doubt. It's used in every method. The model with no outer waters uses the form from which that cluster was begun, which needn't be its own lowest. Except under its clusters, a species is described below as it is with no outer waters.", "outer_waters": "The learned potential searched about 250 arrangements of the outer waters on that form, and B3LYP-D4 relaxed the whole of the likeliest cluster in which the solute keeps its protons and ligands. Its vibrations are from one-sided differences of DFT's forces, less the potential's estimate of their anharmonic error. A solute X has the chemical potential of X(H₂O)₁₂, less that of (H₂O)₁₂ at a twelfth of the liquid's concentration. One minimum so stands for the liquid's many arrangements. Bound waters may come off as it relaxes, which leaves more than 12 outer ones, and those further ones are subtracted at water's own chemical potential. The solute's conformation isn't searched again among the waters, so it may keep an inner hydrogen bond that they would really open. A free ligand, or an ion with only water's ligands, usually has the mean of two or three independent searches. Any CCSD(T) value with outer waters is ωB97M-V's, plus what CCSD(T) changes in the reaction without them, in which each proton is for this counted as H₃O⁺ less H₂O. There is none if a species has another form among the waters.", "free_energies": "All methods share the terms for nuclear motion: a rigid rotor with B3LYP-D4's unscaled harmonic vibrations, from differences of its forces, with Grimme's free-rotor entropy for modes under about 100 cm⁻¹. Small imaginary wavenumbers, which waters' nearly free turns often give, count as real. The terms include the spin's multiplicity and the symmetry number, which for a complex and its clusters is that of its donors on the nearest ideal polyhedron, halved if it's chiral and its ligand isn't. A linear complex has the whole molecule's, if that is larger. Other forms, conformers and orbital degeneracy aren't counted. Solutes are at 1 mol/L, and water is the pure liquid.", "energies": "Final energies are single points by PySCF, in the def2-TZVPD basis with density fitting, in SMD's continuum of water at 25 °C, with SMD18's radii for Br and I and at least 2 Å for each metal. Elements past Kr have def2's scalar-relativistic core potentials, and there is no other relativity, no spin–orbit coupling and no counterpoise correction. The second continuum is C-PCM, with 1.2 times the van der Waals radii (1.32 Å for H, and at least 2.4 Å for metals) and no surface tensions. The values in a vacuum are on the same structures. There most ions with two or more negative charges don't bind their last electrons, which only the basis holds in. Open shells are unrestricted. Several fillings of the centre's open shell were tried where its levels lie close.", "water": "With outer waters, a water molecule's chemical potential is the step from (H₂O)₁₂ to (H₂O)₁₃, by the means of about 16 searches of each. Without them, it's that of one molecule in the continuum, at 55.34 mol/L.", "protons": "With outer waters, the proton's chemical potential is calculated, as the step from (H₂O)₁₂ to H⁺(H₂O)₁₂. Without them it isn't calculated: its hydration free energy is −1112.5 kJ/mol, which Tissandier and colleagues derived from measurements (as given by Kelly, Cramer and Truhlar, J. Phys. Chem. B 111, 408).", "electrons": "The electron is at the standard hydrogen electrode, with H₂ gas at 1 bar calculated in the same method.", "properties": "Charges, spins and Wiberg's bond orders are of ωB97M-V's orbitals in SMD, in intrinsic atomic orbitals that are built on the free atoms' Hartree–Fock orbitals. The frontier levels are that calculation's too, where the lowest empty one is often a diffuse state, and the dipole is about the centre of mass.", "tests": "Of 464 species that were searched again with twice the starts, 13 came out over 14 kJ/mol lower with outer waters, which is 2.5 powers of ten in a constant, and 13 as much higher. The largest fall was 25 kJ/mol. Of 925 searches of outer waters on ions that had several, 1 ended over 25 kJ/mol above their middle one, or the lower of two. Such a stray is left out, but wouldn't be noticed in a complex with a ligand, which nearly always has only one. In 189 reactions with no outer waters, ωB97M-V/def2-QZVPPD was 2.9 kJ/mol from the main method on average (4.2% of their free energies' mean size). In 189 reactions with no outer waters, ωB97M-V by Psi4 was 0.9 kJ/mol from the main method on average (1.3% of their free energies' mean size).", "runs": "The runs below include those on rival forms, whose warnings needn't apply to the forms that are used."}, "results": [{"model": "with 12 outer waters", "equation": "[Cu(C₂H₇NO)(H₂O)₄]²⁺ + e⁻ ⇌ [Cu(C₂H₇NO)(H₂O)]⁺ + 3 H₂O", "known_error": "Against 76 potentials that were measured, or follow from measured constants, ωB97M-V's values with 12 outer waters were 0.20 V off on average (34% of their mean size), with a mean error of +0.12. The other methods' average misses were: PBE0-D3(BJ) 0.19, r²SCAN-D4 0.31, CCSD(T) 0.08 (on 12). Between like-charged cases that differ only in the ion or the ligand, the 104 changes were off by 35% of their measured mean size, and 96% of the 83 of 0.2 V or more had the right sign. Within one oxidation state, the 46 changes were off by 14% of their measured mean size, and 100% of the 35 of 0.2 V or more had the right sign. The check of ωB97M-V, whose marks were 0.3 V, 50% and 85%, was passed. For the 13 with this case's charges, the mean error was +0.08, with a standard deviation of 0.17. For the 12 with this ion, the mean error was −0.09, with a standard deviation of 0.09. Too few have this ligand to give an error for those.", "scatter": "Independent searches of one solute's outer waters scatter by about 6 kJ/mol, which here is a standard deviation of about 0.08 in the value.", "standard potential against the hydrogen electrode, in V": {"ωB97M-V": -0.02, "PBE0-D3(BJ)": 0.1, "r²SCAN-D4": -0.14}, "agreement": "The 3 methods differ in sign, and span 0.24. They share the structures and the model of the water, whose errors aren't in that spread."}, {"model": "with no outer waters", "equation": "[Cu(C₂H₇NO)(H₂O)₄]²⁺ + e⁻ ⇌ [Cu(C₂H₇NO)(H₂O)₂]⁺ + 2 H₂O", "known_error": "Against 76 potentials that were measured, or follow from measured constants, ωB97M-V's values with no outer waters were 0.47 V off on average (83% of their mean size), with a mean error of +0.43. The other methods' average misses were: PBE0-D3(BJ) 0.36, r²SCAN-D4 0.27, LC-ωPBE-D3(BJ) 0.44, CCSD(T) 0.29 (on 12). Between like-charged cases that differ only in the ion or the ligand, the 104 changes were off by 29% of their measured mean size, and 99% of the 83 of 0.2 V or more had the right sign. Within one oxidation state, the 46 changes were off by 18% of their measured mean size, and 100% of the 35 of 0.2 V or more had the right sign. The check of ωB97M-V, whose marks were 0.3 V, 50% and 85%, was missed. For the 13 with this case's charges, the mean error was +0.54, with a standard deviation of 0.17. For the 12 with this ion, the mean error was +0.38, with a standard deviation of 0.18. Too few have this ligand to give an error for those.", "standard potential against the hydrogen electrode, in V": {"ωB97M-V": 0.51, "PBE0-D3(BJ)": 0.36, "r²SCAN-D4": 0.15, "LC-ωPBE-D3(BJ)": 0.55}, "agreement": "The 4 methods agree in sign, and span 0.40, or 78% of ωB97M-V's value. They share the structures and the model of the water, whose errors aren't in that spread.", "in_another_continuum": {"ωB97M-V in C-PCM": 0.62}}], "free_energy's_parts_kJ_per_mol, with H₂ as the reductant": {"ωB97M-V energy in a vacuum": 605.4, "ωB97M-V SMD solvation": 530.7, "the protons' cited hydration": -1112.5, "B3LYP-D4 nuclear motion, with spin and symmetry": -73.2, "total with no outer waters": -49.6, "ωB97M-V change to the model with outer waters": 51.6, "total with 12 outer waters": 2.0}, "species": [{"species": "[Cu(C₂H₇NO)(H₂O)₄]²⁺", "spin": "doublet", "spins_tried": ["doublet"], "ωB97M-V_⟨S²⟩": 0.752, "coordination_number": 6, "shape": "octahedral", "opposite_each_other": ["H₂O and H₂O", "H₂O and alcohol OH of C₂H₇NO", "H₂O and amine N of C₂H₇NO"], "bonds_to_the_centre": [{"donor": "amine N of C₂H₇NO", "B3LYP-D4_lengths_Å": [1.991], "ωB97M-V_bond_orders": [0.3]}, {"donor": "alcohol OH of C₂H₇NO", "B3LYP-D4_lengths_Å": [2.099], "ωB97M-V_bond_orders": [0.15]}, {"donor": "H₂O", "B3LYP-D4_lengths_Å": [2.018, 2.09, 2.308, 2.322], "ωB97M-V_bond_orders": [0.17, 0.14, 0.08, 0.07]}], "ωB97M-V_charges_e": {"Cu": 1.42, "C₂H₇NO": 0.29, "H₂O, on average": 0.07}, "ωB97M-V_spin_on_the_centre": 0.76, "the_ligands'_movable_protons_are_on": {"alcohol O, bound to the centre": 1}, "most_positive_proton": {"on": "O", "ωB97M-V_charge_e": 0.441, "B3LYP-D4_bond_length_Å": 0.972}, "ωB97M-V_levels_eV": {"highest filled": -10.794, "lowest empty": -0.861}, "ωB97M-V_dipole_D": 4.48, "ωB97M-V_SMD_solvation_energy_kJ_per_mol": -859.8, "B3LYP-D4_zero_point_energy_kJ_per_mol": 521.4, "symmetry_number": 1, "searched": {"relaxations by the learned potential": 528, "constitutions ranked by DFT": 51, "forms that DFT began to relax": 12}, "other_forms": [{"form": "[Cu(C₂H₇NO)(H₂O)₃]²⁺", "spin": "doublet", "shape": "square pyramidal", "donors": {"amine N of C₂H₇NO": 1, "alcohol OH of C₂H₇NO": 1, "H₂O": 3}, "the_ligands'_movable_protons_are_on": {"alcohol O, bound to the centre": 1}, "free_energy_above_it_with_no_outer_waters_kJ_per_mol": {"ωB97M-V": 4.1, "PBE0-D3(BJ)": 0.8, "r²SCAN-D4": 3.8, "LC-ωPBE-D3(BJ)": -1.9}}, {"form": "[Cu(C₂H₇NO)(H₂O)₅]²⁺", "spin": "doublet", "shape": "octahedral", "donors": {"amine N of C₂H₇NO": 1, "H₂O": 5}, "the_ligands'_movable_protons_are_on": {"alcohol O": 1}, "free_energy_above_it_with_no_outer_waters_kJ_per_mol": {"ωB97M-V": 21.4, "PBE0-D3(BJ)": 18.6, "r²SCAN-D4": 16.8, "LC-ωPBE-D3(BJ)": 25.6}}, {"form": "[Cu(C₂H₇NO)(H₂O)₄]²⁺", "spin": "doublet", "shape": "square pyramidal", "donors": {"amine N of C₂H₇NO": 1, "H₂O": 4}, "the_ligands'_movable_protons_are_on": {"alcohol O": 1}, "free_energy_above_it_with_no_outer_waters_kJ_per_mol": {"ωB97M-V": 29.4, "PBE0-D3(BJ)": 24.2, "r²SCAN-D4": 25.3, "LC-ωPBE-D3(BJ)": 28.3}}], "B3LYP-D4_harmonic_wavenumbers_cm⁻¹": "62 67 68 78 81 92 100 103 109 117 134 144 159 165 212 245 255 299 316 321 340 380 405 411 441 476 483 515 551 616 662 686 876 897 1000 1021 1073 1095 1172 1223 1284 1312 1385 1439 1449 1471 1572 1573 1577 1582 1592 3062 3075 3127 3140 3468 3542 3734 3742 3760 3762 3764 3808 3816 3838 3840", "B3LYP-D4_atoms_Å": "Cu 0.000 0.000 0.000; N -0.328 1.885 0.552; C 0.312 2.125 1.867; C 0.046 0.936 2.765; O 0.486 -0.229 2.030; H -1.342 2.024 0.610; H 0.023 2.543 -0.149; H -0.070 3.046 2.332; H 1.392 2.240 1.700; H 0.610 1.017 3.705; H -1.028 0.840 2.990; O 2.206 0.454 -0.501; O 0.357 -1.937 -0.442; O -2.192 -0.603 0.470; O -0.557 0.344 -1.985; H -2.636 -1.066 -0.258; H 2.813 0.164 0.198; H -0.269 -0.377 -2.569; H 1.241 -2.240 -0.173; H -0.189 1.153 -2.377; H -0.271 -2.548 -0.020; H 2.527 0.014 -1.304; H 0.158 -1.041 2.448; H -2.275 -1.201 1.229", "forms_compared_with_outer_waters": {"about": "Each is from its own search, and as DFT left it. Their free energies are by ωB97M-V and the learned potential's vibrations, and are unsure by about 10 kJ/mol. ", "forms": [{"form": "[Cu(C₂H₇NO)(H₂O)₄]²⁺", "spin": "doublet", "shape": "octahedral", "donors": {"amine N of C₂H₇NO": 1, "alcohol OH of C₂H₇NO": 1, "H₂O": 4}, "the_ligands'_movable_protons_are_on": {"alcohol O, bound to the centre": 1}, "free_energy_kJ_per_mol": 0}, {"form": "[Cu(C₂H₇NO)(H₂O)₅]²⁺", "spin": "doublet", "shape": "octahedral", "donors": {"amine N of C₂H₇NO": 1, "H₂O": 5}, "the_ligands'_movable_protons_are_on": {"alcohol O": 1}, "free_energy_kJ_per_mol": 18}]}, "its_clusters_with_outer_waters": [{"hydrogen_bonds_given_to_the_outer_waters": 10, "hydrogen_bonds_taken_from_them": 4, "ωB97M-V_charge_on_them_e": 0.46, "B3LYP-D4_bonds_to_the_centre_Å": {"amine N of C₂H₇NO": [2.009], "alcohol OH of C₂H₇NO": [2.11], "H₂O": [2.006, 2.055, 2.327, 2.489]}, "ωB97M-V_chemical_potential_less_that_with_no_outer_waters_kJ_per_mol": -21.2}], "the_first_cluster's_B3LYP-D4_atoms_Å": "Cu 0.000 0.000 0.000; N -0.421 1.904 0.482; C 0.256 2.264 1.748; C 0.158 1.094 2.706; O 0.688 -0.040 1.994; H -1.436 2.004 0.590; H -0.139 2.529 -0.276; H -0.193 3.164 2.196; H 1.311 2.477 1.526; H 0.750 1.276 3.615; H -0.888 0.893 2.986; O 2.086 0.731 -0.728; O 0.410 -1.958 -0.160; O -2.261 -0.635 0.824; O -0.801 0.143 -1.887; H -2.714 -1.015 0.045; H 2.726 0.511 -0.017; H -0.287 -0.290 -2.621; H 1.260 -2.194 -0.624; H -0.958 1.092 -2.167; H -0.299 -2.508 -0.592; H 2.451 0.329 -1.546; H 0.511 -0.906 2.444; H -2.346 -1.301 1.549; O -3.414 1.779 1.054; H -3.101 0.837 1.073; H -4.009 1.888 1.810; O -1.456 -3.474 -1.367; H -1.853 -4.186 -0.843; H -2.180 -2.828 -1.562; O -2.372 -2.413 2.907; H -1.417 -2.651 2.868; H -2.848 -3.236 2.715; O 0.587 -3.672 -3.242; H -0.180 -3.723 -2.629; H 1.355 -3.538 -2.648; O 2.598 -2.732 -1.497; H 2.944 -1.978 -2.034; H 3.357 -3.119 -1.036; O -1.314 2.679 -2.460; H -1.346 2.902 -3.402; H -2.248 2.774 -2.133; O -3.819 2.839 -1.417; H -4.457 2.293 -1.899; H -3.753 2.429 -0.518; O 2.985 -0.520 -3.023; H 2.150 -0.639 -3.540; H 3.672 -0.245 -3.648; O 0.498 -1.064 -3.918; H 0.474 -2.051 -3.770; H 0.121 -0.907 -4.797; O 0.328 -2.624 2.532; H 0.458 -2.652 1.556; H 1.020 -3.179 2.923; O -3.073 -1.352 -1.740; H -2.348 -0.719 -1.960; H -3.812 -1.161 -2.337; O 3.454 0.107 1.623; H 2.518 -0.019 1.894; H 3.846 -0.778 1.657"}, {"species": "[Cu(C₂H₇NO)(H₂O)₂]⁺", "spin": "singlet", "coordination_number": 3, "shape": "T-shaped", "opposite_each_other": ["H₂O and amine N of C₂H₇NO"], "bonds_to_the_centre": [{"donor": "amine N of C₂H₇NO", "B3LYP-D4_lengths_Å": [1.953], "ωB97M-V_bond_orders": [0.27]}, {"donor": "H₂O", "B3LYP-D4_lengths_Å": [1.963, 2.408], "ωB97M-V_bond_orders": [0.18, 0.05]}], "ωB97M-V_charges_e": {"Cu": 0.71, "C₂H₇NO": 0.22, "H₂O, on average": 0.04}, "the_ligands'_movable_protons_are_on": {"alcohol O": 1}, "most_positive_proton": {"on": "O", "ωB97M-V_charge_e": 0.442, "B3LYP-D4_bond_length_Å": 0.971}, "ωB97M-V_levels_eV": {"highest filled": -8.796, "lowest empty": 0.581}, "ωB97M-V_dipole_D": 5.29, "ωB97M-V_SMD_solvation_energy_kJ_per_mol": -267.5, "B3LYP-D4_zero_point_energy_kJ_per_mol": 393.0, "symmetry_number": 1, "searched": {"relaxations by the learned potential": 528, "constitutions ranked by DFT": 44, "forms that DFT began to relax": 11}, "other_forms": [{"form": "[Cu(C₂H₇NO)(H₂O)]⁺", "spin": "singlet", "shape": "T-shaped", "donors": {"amine N of C₂H₇NO": 1, "alcohol OH of C₂H₇NO": 1, "H₂O": 1}, "the_ligands'_movable_protons_are_on": {"alcohol O, bound to the centre": 1}, "free_energy_above_it_with_no_outer_waters_kJ_per_mol": {"ωB97M-V": -11.4, "PBE0-D3(BJ)": -9.9, "r²SCAN-D4": -8.0, "LC-ωPBE-D3(BJ)": -13.7}}, {"form": "[Cu(C₂H₇NO)(H₂O)₃]⁺", "spin": "singlet", "shape": "seesaw", "donors": {"amine N of C₂H₇NO": 1, "H₂O": 3}, "the_ligands'_movable_protons_are_on": {"alcohol O": 1}, "free_energy_above_it_with_no_outer_waters_kJ_per_mol": {"ωB97M-V": 12.1, "PBE0-D3(BJ)": 13.1, "r²SCAN-D4": 9.4, "LC-ωPBE-D3(BJ)": 15.6}}], "B3LYP-D4_harmonic_wavenumbers_cm⁻¹": "43 71 88 100 116 136 166 171 212 284 307 326 371 412 422 461 530 595 616 743 858 880 1015 1034 1098 1116 1181 1239 1340 1352 1391 1426 1448 1458 1582 1586 1605 3042 3044 3102 3120 3468 3476 3529 3748 3773 3814 3818", "B3LYP-D4_atoms_Å": "Cu 0.000 0.000 0.000; N -1.594 -0.957 -0.601; C -2.908 -0.594 -0.013; C -2.848 -0.413 1.494; O -2.324 -1.553 2.181; H -1.406 -1.945 -0.404; H -1.667 -0.901 -1.620; H -3.240 0.355 -0.460; H -3.653 -1.367 -0.269; H -3.856 -0.168 1.866; H -2.177 0.422 1.751; O 0.414 -1.245 2.019; O 1.521 1.207 0.284; H -2.883 -2.328 2.011; H 0.901 -2.054 1.800; H -0.517 -1.535 2.153; H 1.935 1.591 -0.506; H 2.249 0.837 0.812", "forms_compared_with_outer_waters": {"about": "Each is from its own search, and as DFT left it. Their free energies are by ωB97M-V and the learned potential's vibrations, and are unsure by about 10 kJ/mol. ", "forms": [{"form": "[Cu(C₂H₇NO)(H₂O)]⁺", "spin": "singlet", "shape": "linear", "donors": {"amine N of C₂H₇NO": 1, "H₂O": 1}, "the_ligands'_movable_protons_are_on": {"alcohol O": 1}, "free_energy_kJ_per_mol": 0}, {"form": "[Cu(C₂H₇NO)(H₂O)₂]⁺", "spin": "singlet", "shape": "T-shaped", "donors": {"amine N of C₂H₇NO": 1, "H₂O": 2}, "the_ligands'_movable_protons_are_on": {"alcohol O": 1}, "free_energy_kJ_per_mol": 3}, {"form": "[Cu(C₂H₇NO)(H₂O)]⁺", "spin": "singlet", "shape": "T-shaped", "donors": {"amine N of C₂H₇NO": 1, "alcohol OH of C₂H₇NO": 1, "H₂O": 1}, "the_ligands'_movable_protons_are_on": {"alcohol O, bound to the centre": 1}, "free_energy_kJ_per_mol": 10}]}, "its_clusters_with_outer_waters": [{"its_form_in_this_cluster": {"form": "[Cu(C₂H₇NO)(H₂O)]⁺", "spin": "singlet", "shape": "linear", "donors": {"amine N of C₂H₇NO": 1, "H₂O": 1}, "the_ligands'_movable_protons_are_on": {"alcohol O": 1}}, "hydrogen_bonds_given_to_the_outer_waters": 4, "hydrogen_bonds_taken_from_them": 3, "ωB97M-V_charge_on_them_e": 0.17, "B3LYP-D4_bonds_to_the_centre_Å": {"amine N of C₂H₇NO": [1.92], "H₂O": [1.909]}, "ωB97M-V_chemical_potential_less_that_with_no_outer_waters_kJ_per_mol": 5.2}], "the_first_cluster's_B3LYP-D4_atoms_Å": "Cu 0.000 0.000 0.000; N -0.628 -1.112 -1.434; C -2.079 -1.155 -1.729; C -2.910 -1.404 -0.487; O -2.571 -2.665 0.093; H -0.301 -2.058 -1.223; H -0.098 -0.839 -2.271; H -2.376 -0.186 -2.155; H -2.282 -1.934 -2.481; H -3.977 -1.388 -0.764; H -2.734 -0.598 0.250; O -0.335 -2.834 1.771; O 0.747 1.008 1.438; H -3.135 -2.805 0.900; H 0.401 -3.152 1.206; H -1.085 -2.715 1.147; H 0.842 1.993 1.291; H 1.690 0.673 1.548; O 2.612 -1.268 3.973; H 1.635 -1.146 3.907; H 2.740 -2.227 4.029; O -1.009 -4.528 -1.277; H -1.647 -3.954 -0.793; H -1.286 -5.436 -1.083; O -3.980 -2.833 2.376; H -3.571 -2.112 2.919; H -3.800 -3.651 2.864; O 1.374 3.574 1.123; H 1.208 3.928 0.236; H 2.339 3.349 1.138; O -2.866 -0.735 3.732; H -3.110 -0.666 4.667; H -1.878 -0.728 3.719; O 3.175 -0.014 1.598; H 3.091 -0.552 2.423; H 3.114 -0.637 0.830; O -0.108 -0.793 3.480; H 0.074 -0.006 2.928; H -0.159 -1.539 2.820; O 2.918 -1.575 -0.640; H 3.824 -1.904 -0.848; H 2.373 -2.383 -0.494; O 1.908 -0.418 -2.960; H 2.228 -0.957 -3.698; H 2.296 -0.837 -2.155; O 1.401 -3.841 -0.162; H 0.588 -4.163 -0.629; H 1.918 -4.634 0.045; O 3.945 2.641 1.347; H 4.515 2.737 0.569; H 3.768 1.674 1.419; O 5.500 -2.372 -1.205; H 5.919 -2.816 -0.450; H 5.571 -3.011 -1.931"}], "run_times": ["a search by a learned potential (OrbMol-v2, with a cheap continuum), with single points by B3LYP-D4 in C-PCM water in PySCF, 3 runs (3 to 27 atoms): 18 to 472 s each on 8 vCPUs (AMD EPYC).", "relaxation of the likeliest forms by B3LYP-D4 in C-PCM water, in PySCF, 2 runs (27 atoms): 293 to 794 s each on 16 vCPUs (AMD EPYC).", "a search by a learned potential (OrbMol-v2, with a cheap continuum), with single points and forces by B3LYP-D4 in C-PCM water in PySCF, 4 runs (21 to 27 atoms): 310 to 836 s each on 8 vCPUs (AMD EPYC).", "relaxation of the likeliest forms by B3LYP-D4 in C-PCM water, in PySCF, 5 runs (21 to 24 atoms): 96 to 481 s each on 8 vCPUs (AMD EPYC, Intel Xeon).", "relaxation of the likeliest forms by B3LYP-D4 in C-PCM water, in PySCF (3 atoms): 17 s on 4 vCPUs (AMD EPYC).", "vibrations by B3LYP-D4 in C-PCM water, in PySCF, 2 runs (2 to 3 atoms): 5 to 7 s each on 4 vCPUs (AMD EPYC).", "def2-TZVPD single points in PySCF, in four functionals in SMD water, and in ωB97M-V also in C-PCM and a vacuum, 15 runs (2 to 27 atoms): 5 to 1,404 s each on 4 vCPUs (AMD EPYC, Intel Xeon).", "vibrations by B3LYP-D4 in C-PCM water, in PySCF, 8 runs (15 to 27 atoms): 138 to 1,394 s each on 16 vCPUs (AMD EPYC, Intel Xeon).", "a search of outer waters by a learned potential (OrbMol-v2, with a cheap continuum), 6 runs (51 to 63 atoms): 477 to 1,320 s each on 32 vCPUs (AMD EPYC, Intel Xeon).", "relaxation with outer waters by B3LYP-D4 in C-PCM water, in PySCF, 2 runs (60 to 63 atoms): 1,067 to 1,198 s each on 32 vCPUs (AMD EPYC).", "def2-TZVPD single points in PySCF, in three functionals in SMD water, 2 runs (60 to 63 atoms): 1,012 to 1,629 s each on 32 vCPUs (AMD EPYC).", "vibrations with outer waters by B3LYP-D4 in C-PCM water, in PySCF, 6 runs (54 to 60 atoms): 1,910 to 3,615 s each on 32 vCPUs (AMD EPYC, Intel Xeon).", "a search for forms with more bound waters by a learned potential (OrbMol-v2, with a cheap continuum), with single points by B3LYP-D4 in C-PCM water in PySCF (21 atoms): 46 s on 8 vCPUs (AMD EPYC).", "relaxation with outer waters by B3LYP-D4 in C-PCM water, in PySCF, 4 runs (51 to 57 atoms): 737 to 1,406 s each on 16 vCPUs (AMD EPYC).", "def2-TZVPD single points in PySCF, in three functionals in SMD water, 4 runs (51 to 57 atoms): 1,015 to 1,213 s each on 16 vCPUs (AMD EPYC, Intel Xeon).", "relaxation by B3LYP-D4 in C-PCM water, in PySCF (2 atoms): 17 s on 4 vCPUs (AMD EPYC)."]}